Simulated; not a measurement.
{"formula": "C14H11ClN2OS", "space_group": "P-1", "property": "Bader charges", "method": {"name": "r²SCAN+rVV10, with Bader's analysis of the density", "program": "our DFT code", "known_error": "In our tests on over 100 crystals, our DFT code's and VASP's mean charges of an element differed by 0.01 e in the median, and by about 0.3 e at most, in perchlorates, where our DFT code's match a calculation with all the electrons."}, "notes": ["Sites are numbered by element in the order of the structure's list, and are given only where an element's atoms differ by 0.05 e or more.", "A Bader charge is not an oxidation state: in a salt it's usually smaller, and in an alloy it also counts how the atoms share the space.", "Our own script averages the atoms' charges, and gives any maximum of the density on a bond between two like atoms of a non-metal or metalloid to those atoms.", "The remaining notes are on the crystal's structure and ground state.", "In a crystal of molecules, the gap in r²SCAN+rVV10 was typically 35 to 45% narrower than by G₀W₀ in our tests."], "structure": {"cell": {"a": 3.844, "b": 12.253, "c": 14.765, "alpha": 65.58, "beta": 90.42, "gamma": 82.92}, "sites": [["C", "2i", -0.0024, 0.1392, 0.266], ["C", "2i", 0.0093, 0.1189, 0.1796], ["C", "2i", 0.1079, 0.9471, 0.6469], ["C", "2i", 0.0943, 0.9878, 0.8183], ["C", "2i", 0.2021, 0.0531, 0.6458], ["C", "2i", 0.1998, 0.0738, 0.7314], ["C", "2i", 0.2392, 0.304, 0.0582], ["C", "2i", 0.2521, 0.6175, 0.3537], ["C", "2i", 0.345, 0.6845, 0.258], ["C", "2i", 0.3472, 0.4923, 0.3979], ["C", "2i", 0.3641, 0.297, 0.8949], ["C", "2i", 0.3663, 0.4983, 0.749], ["C", "2i", 0.4598, 0.565, 0.6531], ["C", "2i", 0.4667, 0.3733, 0.7942], ["H", "2i", 0.0746, 0.2212, 0.2654], ["H", "2i", 0.1157, 0.931, 0.5801], ["H", "2i", 0.0924, 1.0042, 0.8852], ["H", "2i", 0.1044, 0.6627, 0.3938], ["H", "2i", 0.1414, 0.1629, 0.0347], ["H", "2i", 0.2061, 0.5435, 0.7868], ["H", "2i", 0.2688, 0.7815, 0.2216], ["H", "2i", 0.2732, 0.4396, 0.4726], ["H", "2i", 0.279, 0.1558, 0.7307], ["H", "2i", 0.3768, 0.662, 0.6181], ["H", "2i", 0.4136, 0.4348, 0.9384], ["O", "2i", 0.3116, 0.1915, 0.9184], ["N", "2i", 0.1201, 0.1967, 0.0879], ["N", "2i", 0.3344, 0.3515, 0.9598], ["S", "2i", 0.287, 0.3836, 0.1244], ["Cl", "2i", 0.3219, 0.1629, 0.5353]], "relaxed_in": "r²SCAN+rVV10", "starting_structure": "a measured one from the Crystallography Open Database"}, "values": {"mean_charges_e": {"C": 0.17, "H": 0.15, "O": -1.22, "N": -1.32, "S": 0.06, "Cl": -0.27}, "charges_of_unlike_sites_e": {"C1": 0.01, "C2": 0.39, "C3": 0.02, "C4": -0.02, "C5": 0.04, "C6": 0.02, "C7": 0.69, "C8": -0.03, "C9": -0.03, "C10": -0.03, "C11": 1.45, "C12": -0.04, "C13": -0.02, "C14": -0.04, "H1": 0.11, "H2": 0.08, "H3": 0.07, "H4": 0.06, "H5": 0.51, "H6": 0.09, "H7": 0.08, "H8": 0.06, "H9": 0.08, "H10": 0.05, "H11": 0.48, "N1": -1.35, "N2": -1.3}, "mean_basin_volumes_Å3": {"C": 10.0, "H": 5.7, "O": 18.7, "N": 13.2, "S": 27.5, "Cl": 31.6}}, "ground_state": {"method": "r²SCAN+rVV10", "program": "our DFT code", "energy_above_hull_meV_per_atom": 236, "magnetic_order": "none"}, "run_times": {"this_property": ["Our DFT code, r²SCAN+rVV10 single point with Bader charges (60 atoms, 72 k-points): 57 s on 16 vCPUs (Intel Xeon)."]}}